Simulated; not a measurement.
{"formula": "Sr2MgMoN4", "space_group": "Pmmn", "property": "band gap under pressure", "method": {"name": "r²SCAN, from cells of slightly less and more volume with the shape and atoms relaxed, at 0 K", "program": "dft", "known_error": "In our tests of r²SCAN on nine mostly stiff crystals without moments, the gap's dE/d ln V was on average 1.0 eV from the measured one and its dE/dP 7 meV per GPa, though a soft crystal's error per GPa can be many times that."}, "notes": ["The remaining notes are on the crystal's structure and ground state.", "The gap in r²SCAN is typically 20 to 30% too narrow, by our tests."], "caution": "Some of these results are doubtful; see the notes after them.", "structure": {"origin_choice": 2, "cell": {"a": 5.918, "b": 7.101, "c": 6.148}, "sites": [["Sr", "4e", 0.25, 0.0017, 0.2366], ["Mg", "2a", 0.25, 0.25, 0.7862], ["Mo", "2b", 0.25, 0.75, 0.798], ["N", "4e", 0.25, 0.5228, 0.6441], ["N", "4f", 0.5048, 0.25, 0.0144]], "relaxed_in": "r²SCAN", "starting_structure": "a calculated one from the Alexandria database"}, "values": {"gap_slope_with_pressure_meV_per_GPa": 11.1, "gap_slope_with_log_volume_eV": -1.07, "least_direct_gap_slope_with_log_volume_eV": -0.98, "hydrostatic_bulk_modulus_GPa": 96.3}, "ground_state": {"method": "r²SCAN", "program": "dft", "energy_above_hull_meV_per_atom": 40, "band_gap_eV": 1.97, "magnetic_order": "none"}, "notes_on_the_results": {"notes": ["With 2% less and more volume (steps of 0.02 in ln V), and the shape and atoms relaxed, the pressure changes by +2.01 and −1.84 GPa, which is a bulk modulus of 96.3 GPa. Each 1% of volume changes a by 0.36%, b by 0.36% and c by 0.28%.", "The r²SCAN gap changes by +21 meV when squeezed and by −22 meV when stretched, so dE/d ln V is −1.07 eV and dE/dP is 11.1 meV per GPa.", "The least direct gap changes by +19 meV when squeezed and by −20 meV when stretched, so its dE/d ln V is −0.98 eV and its dE/dP is 10.2 meV per GPa.", "In this method a strain lowers the structure's energy, so it is mechanically unstable, and these results are for it with its symmetry kept.", "A slope of under 1 eV in the volume is within the method's error, so even its sign is unsure.", "The remaining notes are on the crystal's structure and ground state.", "The crystal's relaxation began in space group Pmn2_1 with 16 atoms in the primitive cell, and ended within 0.03 Å of the higher symmetry of space group Pmmn."]}, "run_times": {"this_property": ["r²SCAN relaxation in a fixed cell, 6 runs (16 atoms, 150 k-points): from 9 s (1 step) to 25 s (5 steps) on 16 vCPUs (AMD EPYC), summing to 95 s.", "r²SCAN single point with band energies (16 atoms, 36 k-points, bands at 43 k-points): 17 s on 4 vCPUs (AMD EPYC).", "r²SCAN single point with band energies, 2 runs (16 atoms, 36 k-points, bands at 50 k-points): 7 to 8 s each on 16 vCPUs (AMD EPYC).", "Together these used 30 vCPU-minutes."]}}